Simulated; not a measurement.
{"formula": "InTa2F11", "space_group": "Ibam", "property": "relaxed structure and formation energy", "method": {"name": "r²SCAN", "program": "dft", "known_error": "On oxides and halides in our tests, it missed measured formation enthalpies by 0.07 eV per atom and volumes by 1% on average. Its competing phases and elements may have used any of our builds. Put on one zero, their energies agreed within 0.13 meV per atom in nine of ten, but about one magnetic run in fifty ended in another state."}, "notes": ["The values with spin–orbit coupling rest on a further run, with no atom moved. All the others leave it out.", "The hull is built from a list of measured and predicted phases of these elements, in the same method. Most of those were relaxed by a learned potential and then loosely by DFT, which in a few left the potential's cell as it was.", "In our tests the cohesive energies of 22 transition metals missed by 0.4 eV per atom on average, and a compound carries its elements' errors in proportion.", "A label such as F1 counts that element's sites, in the structure's order.", "The formation energy is relative to tetragonal In, bcc Ta and F₂ molecules.", "Our list of phases has no other structure of this formula, so none was compared.", "The gap of a halide in r²SCAN is typically 25 to 35% too narrow, by our tests.", "With spin–orbit coupling a gap in r²SCAN is usually too narrow, so it needn't be nearer the real one than the gap without."], "structure": {"cell": {"a": 7.865, "b": 10.095, "c": 12.845}, "sites": [["In", "4a", 0, 0, 0.25], ["Ta", "8j", 0.1136, 0.3141, 0], ["F", "4d", 0.5, 0, 0], ["F", "8j", 0.1344, 0.7103, 0], ["F", "16k", 0.0989, 0.1807, 0.1034], ["F", "16k", 0.2366, 0.4034, 0.1051]], "relaxed_in": "r²SCAN", "before_relaxation": {"source": "a calculated one from the Alexandria database", "space_group": "Ibam", "cell": {"a": 8.18, "b": 10.456, "c": 12.384}, "sites": [["In", "4a", 0, 0, 0.25], ["Ta", "8j", 0.1066, 0.3166, 0], ["F", "4d", 0.5, 0, 0], ["F", "8j", 0.1295, 0.7071, 0], ["F", "16k", 0.1014, 0.1842, 0.1069], ["F", "16k", 0.2303, 0.4014, 0.1095]]}}, "values": {"formation_energy_eV_per_atom": -3.231, "energy_above_hull_meV_per_atom": 45, "cohesive_energy_eV_per_atom": 5.23, "band_gap_eV": 3.29, "gap_is_direct": false, "least_direct_gap_eV": 3.3, "density_g_per_cm3": 4.47, "volume_Å3_per_atom": 18.21, "magnetic_order": "none", "formation_energy_with_spin_orbit_eV_per_atom": -3.226, "band_gap_with_spin_orbit_eV": 3.16, "least_direct_gap_with_spin_orbit_eV": 3.16, "dimensions_of_bonding": 3, "is_polar": false, "nearest_neighbours_Å": {"Ta–F": 1.89, "In–F": 2.73}, "neighbours": {"In": "8 F (4 at 2.73 and 4 at 2.95 Å)", "Ta": "7 F at 1.89 to 2.24 Å", "F1": "2 Ta at 2.08 Å (180° apart)", "F2": "2 Ta at 1.97 and 2.24 Å (159° apart)", "F3": "1 Ta at 1.90 Å and 1 In at 2.73 Å (Ta–F–In 167°)", "F4": "1 Ta at 1.89 Å and 1 In at 2.95 Å (Ta–F–In 165°)"}, "lowest_mixture_of_other_formulas": [{"formula": "InTaF6", "space_group": "P1", "share_of_atoms": 0.571, "formation_energy_eV_per_atom": -3.132, "structure_is_by_analogy": true}, {"formula": "TaF5", "space_group": "C2/m", "share_of_atoms": 0.429, "formation_energy_eV_per_atom": -3.468, "structure_is_from": "the Materials Project"}], "energy_above_that_mixture_meV_per_atom": 45}, "notes_on_the_results": {"notes": ["DFT reaches this structure both by itself and after a learned potential has taken the relaxation's first steps. No distortion of lower symmetry was looked for, except any that an order of spins or orbitals brings, so the crystal may be unstable against one.", "Through its 8 F, In shares corners with 8 Ta. Through its 7 F, Ta shares corners with 4 In and 3 Ta.", "No moments survive from a start with parallel spins.", "The band gap is indirect, from the zone-boundary point k = (0, 0, 1) to Γ. The least direct gap lies at the zone-boundary point k = (0, 0, 1). Here k is in the reciprocal axes of the conventional cell."]}, "run_times": {"relaxation_and_ground_state": ["The learned potential PET-MAD, first guess at the structure, which DFT may not use (28 atoms): 20 s on 4 vCPUs (AMD EPYC).", "r²SCAN single point, 2 runs (28 atoms): 14 s (16 k-points) and 26 s (3×3×3 k-mesh, spin-polarised) on 4 vCPUs (AMD EPYC).", "r²SCAN single point (28 atoms, 3×3×3 k-mesh, spin-polarised): 8 s on 16 vCPUs (AMD EPYC).", "r²SCAN relaxation, 4 runs (28 atoms): from 9 s (16 k-points, 6 steps) to 15 s (3×3×3 k-mesh, 8 steps) on 16 vCPUs (AMD EPYC), summing to 46 s.", "r²SCAN single point with band energies (28 atoms, 3×3×3 k-mesh, bands at 36 k-points): 12 s on 16 vCPUs (AMD EPYC).", "r²SCAN single point with band energies (28 atoms, 3×3×3 k-mesh, bands at 8 k-points): 19 s on 4 vCPUs (AMD EPYC).", "r²SCAN+SOC single point with band energies, 2 runs (28 atoms, 16 k-points): 16 s (bands at 8 k-points) and 19 s (with a search for the band edges over many further k-points) on 16 vCPUs (AMD EPYC).", "Together these used 32 vCPU-minutes."]}}